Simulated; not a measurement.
{"formula": "CoRh9Pt2", "space_group": "P4/mmm", "property": "Bader charges", "method": {"name": "r²SCAN, with Bader's analysis of the density", "program": "our DFT code", "known_error": "In our tests on over 100 crystals, our DFT code's and VASP's mean charges of an element differed by 0.01 e in the median, and by about 0.3 e at most, in perchlorates, where our DFT code's match a calculation with all the electrons."}, "notes": ["Sites are numbered by element in the order of the structure's list, and are given only where an element's atoms differ by 0.05 e or more.", "A Bader charge is not an oxidation state: in a salt it's usually smaller, and in an alloy it also counts how the atoms share the space.", "Our own script averages the atoms' charges, and gives any maximum of the density on a bond between two like atoms of a non-metal or metalloid to those atoms.", "Electrons between the atoms, as in an electride, count as an atom's unless the density has a maximum there.", "The values leave out spin–orbit coupling.", "The remaining notes are on the crystal's structure and ground state.", "r²SCAN puts the magnetic metals Cr, Fe and Co too low in energy beside many of their compounds, so one that has been made can seem unstable, most of all where that element is among its competing phases.", "r²SCAN can give a metal moments that are too large, or that the real one lacks, and can choose the wrong order."], "caution": "The crystal's structure or ground state is in some doubt; see the notes after the results.", "structure": {"cell": {"a": 3.817, "c": 11.391}, "sites": [["Co", "1a", 0, 0, 0], ["Rh", "1c", 0.5, 0.5, 0], ["Rh", "2e", 0, 0.5, 0.5], ["Rh", "2h", 0.5, 0.5, 0.3311], ["Rh", "4i", 0, 0.5, 0.16], ["Pt", "2g", 0, 0, 0.3317]], "relaxed_in": "r²SCAN", "starting_structure": "a calculated one from the Alexandria database"}, "values": {"mean_charges_e": {"Co": 0.51, "Rh": 0.01, "Pt": -0.31}, "charges_of_unlike_sites_e": {"Rh1": -0.13, "Rh2": 0.11, "Rh3": 0.08, "Rh4": -0.04}, "mean_basin_volumes_Å3": {"Co": 10.1, "Rh": 13.8, "Pt": 15.7}}, "ground_state": {"method": "r²SCAN", "program": "our DFT code", "energy_above_hull_meV_per_atom": 32, "magnetic_order": "ferromagnetic", "kind_of_order_is_decided_in_this_method": false}, "notes_on_the_results": {"notes": ["The remaining notes are on the crystal's structure and ground state.", "The magnetic order is undecided, since the lowest states are too close to rank with confidence."]}, "run_times": {"this_property": ["Our DFT code, r²SCAN single point with Bader charges (12 atoms, 648 k-points, spin-polarised): 28 s on 16 vCPUs (AMD EPYC)."]}}